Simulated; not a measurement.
{"formula": "BaNbTeO6", "space_group": "P-31c", "property": "electric field gradients and quadrupole couplings", "method": {"name": "r²SCAN", "program": "dft", "known_error": "In our tests on 74 crystals, 83 quadrupole couplings of various elements lay typically 10% from the measured ones, and within 25% four times in five, though small ones can be far off."}, "notes": ["The gradients are for atoms at rest. Vzz is the tensor's principal value of largest size. A coupling is the size of eQVzz/h, for the isotope's tabulated quadrupole moment Q (Stone, IAEA, INDC(NDS)-0833, 2021).", "Spin–orbit coupling is left out, which can move the gradients at and beside Te. In our tests it moved some heavy elements' by next to nothing, and Bi's in Bi₂Se₃ by over half."], "caution": "Some of these results are doubtful; see the notes after them.", "structure": {"cell": {"a": 5.436, "c": 11.316}, "sites": [["Ba", "2b", 0, 0, 0], ["Nb", "2c", "1/3", "2/3", 0.25], ["Te", "2d", "2/3", "1/3", 0.25], ["O", "12i", 0.0013, 0.3987, 0.1498]], "relaxed_in": "r²SCAN", "starting_structure": "a calculated one from the Alexandria database"}, "values": {"sites": {"Ba": {"Vzz_1e21_V_per_m2": -2.87, "asymmetry": 0.0, "isotope": "137Ba", "quadrupole_coupling_size_MHz": 16.4, "highest_NQR_line_MHz": 8.18}, "Nb": {"Vzz_1e21_V_per_m2": -2.61, "asymmetry": 0.0, "Vzz_axis": "along c", "isotope": "93Nb", "quadrupole_coupling_size_MHz": 20.2, "highest_NQR_line_MHz": 3.37}, "Te": {"Vzz_1e21_V_per_m2": 0.17, "asymmetry": 0.0}, "O": {"Vzz_1e21_V_per_m2": 7.81, "asymmetry": 0.2, "isotope": "17O", "quadrupole_coupling_size_MHz": 4.83, "highest_NQR_line_MHz": 1.44}}}, "ground_state": {"method": "r²SCAN", "program": "dft", "energy_above_hull_meV_per_atom": 130, "magnetic_order": "none"}, "notes_on_the_results": {"notes": ["By Löwdin's projections, Nb's d orbitals hold 3.07 electrons, and dxy + dx²−y² − (dxz + dyz)/2 − dz² is −0.08, with z along the axis of Vzz. These counts move charge from anions to cations, so they compare only between sites with like neighbours, and to about 0.03 electron. A positive imbalance makes Vzz more positive, but uneven p orbitals, which aren't counted, often outweigh it.", "At Ba, Te and O, a coarser mesh of k-points may change the gradient by up to a quarter, or by 0.04 × 10²¹ V/m² where it is small.", "The remaining notes are on the crystal's structure and ground state.", "By the formula's charges, its Te has a partly filled s shell, so in the real crystal those ions may split into two valences and open a gap. In our tests BaBiO₃, SrBiO₃ and BiO₂ were metals with one Bi site, but had gaps in lower forms with two."]}, "run_times": {"this_property": ["r²SCAN single point with electric field gradients, 2 runs (18 atoms): 6 s (405 k-points) and 14 s (726 k-points) on 16 vCPUs (AMD EPYC).", "r²SCAN single point (18 atoms, 405 k-points): 15 s on 16 vCPUs (AMD EPYC).", "Together these used 9.3 vCPU-minutes."]}}